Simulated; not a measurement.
{"formula": "LaGaO3", "space_group": "I4/mcm", "property": "Seebeck coefficient against doping and temperature", "of": {"carriers": "electrons"}, "method": {"name": "Boltzmann equation at a constant relaxation time, on r²SCAN's bands with spin–orbit coupling", "program": "The DFT code and BoltzTraP2 26.3.1", "known_error": "In our only tests with gaps over 1 eV in r²SCAN, on three oxides and TiCoSb, whose gaps reach 2.2 eV, it fell short of all 14 measured coefficients, typically by a third."}, "notes": ["BoltzTraP2 interpolated the bands from 192 k-points that symmetry leaves distinct, and misses further points near the edges by about 2 meV.", "Each mass is that of one parabolic band with as many electrons and the same conductivity or Seebeck coefficient.", "The values without an axis are for grains of all orientations side by side.", "While one sign of carrier conducts, the coefficient depends on how the relaxation time changes with energy, and not on its length. The second set of values has scattering in proportion to the density of states, which in doped crystals missed measurements by more, nearly always falling short, and sometimes had the wrong sign.", "Doping only moves the Fermi level in the static crystal's bands, which is crude at 10²¹ per cm³. Phonon drag and polarons are left out, and whether the crystal can be so doped or so heated isn't calculated.", "The remaining notes are on the crystal's structure and ground state.", "The gap in r²SCAN is typically 20 to 30% too narrow, by our tests."], "values": {"net_doping_per_cm3": [1e+18, 1e+19, 1e+20, 1e+21], "seebeck_coefficient_microvolt_per_K": {"300 K": [-440, -247, -88, -28], "600 K": [-534, -338, -159, -55], "900 K": [-595, -398, -212, -78]}, "seebeck_coefficient_with_scattering_by_density_of_states_microvolt_per_K": {"300 K": [-389, -200, -57, -8], "600 K": [-479, -283, -108, -16], "900 K": [-530, -334, -148, -24]}, "seebeck_coefficient_by_axis_microvolt_per_K": {"a": {"300 K": [-440, -247, -88, -28], "600 K": [-534, -337, -158, -54], "900 K": [-594, -397, -210, -76]}, "c": {"300 K": [-440, -247, -89, -30], "600 K": [-535, -339, -160, -57], "900 K": [-597, -400, -214, -81]}}, "conductivity_over_relaxation_time_1e18_per_ohm_m_s": {"300 K": [0.042, 0.41, 4.0, 33], "600 K": [0.04, 0.4, 3.8, 33], "900 K": [0.038, 0.38, 3.7, 31]}, "conductivity_over_relaxation_time_by_axis_1e18_per_ohm_m_s": {"a": {"300 K": [0.043, 0.43, 4.1, 34], "600 K": [0.041, 0.41, 4.0, 33], "900 K": [0.039, 0.39, 3.8, 31]}, "c": {"300 K": [0.038, 0.38, 3.6, 32], "600 K": [0.037, 0.37, 3.5, 31], "900 K": [0.035, 0.35, 3.4, 30]}}, "fermi_level_above_the_conduction_band_bottom_eV": {"300 K": [-0.07, 0.0, 0.11, 0.44], "600 K": [-0.19, -0.07, 0.09, 0.42], "900 K": [-0.34, -0.16, 0.05, 0.4]}, "conductivity_mass_in_electron_masses": {"300 K": [0.68, 0.68, 0.71, 0.85], "600 K": [0.71, 0.71, 0.73, 0.87], "900 K": [0.74, 0.75, 0.76, 0.92]}, "seebeck_mass_in_electron_masses": {"300 K": [0.66, 0.66, 0.67, 0.95], "600 K": [0.68, 0.69, 0.71, 0.93], "900 K": [0.73, 0.73, 0.76, 0.9]}, "highest_power_factor_over_relaxation_time_1e10_W_per_m_K2_s": {"300 K": 3.3, "600 K": 11, "900 K": 21}, "doping_at_that_power_factor_per_cm3": {"300 K": 5e+19, "600 K": 5e+20, "900 K": 5e+20}, "seebeck_coefficient_at_that_power_factor_microvolt_per_K": {"300 K": -130, "600 K": -78, "900 K": -113}, "with_a_coefficient_of_at_least_100_microvolt_per_K": {"highest_power_factor_over_relaxation_time_1e10_W_per_m_K2_s": {"600 K": 11}, "doping_at_that_power_factor_per_cm3": {"600 K": 3e+20}, "seebeck_coefficient_at_that_power_factor_microvolt_per_K": {"600 K": -101}}, "gap_of_these_bands_eV": 3.98}, "structure": {"cell": {"a": 5.471, "c": 7.847}, "sites": [["La", "4b", 0, 0.5, 0.25], ["Ga", "4c", 0, 0, 0], ["O", "4a", 0, 0, 0.25], ["O", "8h", 0.1996, 0.6996, 0]], "relaxed_in": "r²SCAN", "starting_structure": "a calculated one from the Open Quantum Materials Database"}, "ground_state": {"method": "r²SCAN", "program": "dft", "energy_above_hull_meV_per_atom": 6, "magnetic_order": "none"}, "notes_on_the_results": {"notes": ["The bands have a gap of 3.98 eV, against a gap of 3.98 eV without spin–orbit coupling. r²SCAN puts empty f bands too low and filled ones too high, so these results would be unreliable if the narrow f bands of La lay near a band edge, which this calculation doesn't tell.", "Within 0.3 eV of their bottom, the conduction bands have minima at Γ (one valley) and at Γ (one valley, 0.24 eV higher).", "The highest power factor is sought among the dopings of 10¹⁷ to 10²¹ per cm³ that give the coefficient the carriers' own sign, and leave the Fermi level within 0.5 eV of the gap. At 600 K its coefficient is under 100 μV/K in size, so the carriers' own conduction of heat would leave a poor thermoelectric.", "The remaining notes are on the crystal's structure and ground state.", "The crystal lies 6 meV per atom above another structure of this formula, a measured one (COD 1526869) in space group Pnma."]}, "run_times": {"this_property": ["r²SCAN+SOC single point with band energies, 2 runs (10 atoms, 75 k-points): 10 s (bands at 40 k-points) and 19 s (bands at 182 k-points) on 16 vCPUs (Intel Xeon).", "r²SCAN+SOC single point with band energies (10 atoms, 75 k-points, bands at 10 k-points): 14 s on 4 vCPUs (Intel Xeon).", "BoltzTraP2, band interpolation and Boltzmann transport (10 atoms, 12 bands, 192 irreducible k-points): 9 s on 4 vCPUs (AMD EPYC).", "BoltzTraP2, band interpolation and search for valleys (10 atoms, 12 bands, 192 irreducible k-points): 3 s on 4 vCPUs (AMD EPYC).", "Together these used 9.5 vCPU-minutes."]}}